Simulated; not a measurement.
{"formula": "Sr3CaF8", "space_group": "I4/mmm", "property": "orbital make-up of the electronic states", "method": {"name": "r²SCAN, with Löwdin's projections of the states", "program": "our DFT code", "known_error": "In our tests on 61 crystals, our DFT code and VASP agreed within 0.05 eV on a centre and 1 point on a share nine times in ten, but another choice of orbitals often changes a share by 10 to 60% of itself, and typically moves a centre by 0.1 eV, or by 0.3 for an early metal's d and 0.7 for a metal's p."}, "notes": ["Our DFT code projects the states on free atoms' orbitals, made orthogonal by Löwdin's method, and our own script averages over energy, so counts and shares are approximate.", "A shell's centre is the mean energy of the middle 80% of its filled states, over all its element's atoms, and its marks are the means around their 10% and 90% points. Its count includes its share of the bonds, so a formally empty shell has one too.", "What a shell has below the lowest energy that is counted, as in the 2s bands of N, O and F, is left out, so its count can be short.", "Energies are from the valence-band top, and states are counted down to −12 eV. A shell may have gaps between its marks, so its centre is a mean and needn't be a level. Weight in a distant band can pull a mark far out, and the centre too.", "The shares of the highest filled and the lowest empty state are means over any states that are degenerate with them. Those within 0.3 eV can differ, since a flatter band nearby can outweigh that state.", "The empty d shells of Sr and Ca are projected on for the shares, and not for the counts.", "The d shells of Sr and Ca are wide enough to take in part of the neighbours' states, so their weight in the filled states can be too high.", "The remaining notes are on the crystal's structure and ground state.", "The gap of a halide in r²SCAN is typically 25 to 35% too narrow, by our tests."], "caution": "Some of these results are doubtful; see the notes after them.", "structure": {"cell": {"a": 5.707, "c": 11.401}, "sites": [["Sr", "2a", 0, 0, 0], ["Sr", "4d", 0, 0.5, 0.25], ["Ca", "2b", 0, 0, 0.5], ["F", "16m", 0.243, 0.243, 0.3781]], "relaxed_in": "r²SCAN", "starting_structure": "a calculated one from the Alexandria database"}, "values": {"filled_shells": {"F 2p": {"electrons_per_atom": 5.8, "centre_eV": -0.87, "lower_mark_eV": -1.6, "upper_mark_eV": -0.2}}, "shares_within_0.3_eV_of_the_valence_band_top_percent": {"F 2p": 98, "Sr 4d": 1, "the rest": 1}, "shares_within_0.3_eV_of_the_conduction_band_bottom_percent": {"Sr 4d": 3, "F 2p": 2, "the rest": 94}, "shares_of_the_highest_filled_state_percent": {"F 2p": 100}, "shares_of_the_lowest_empty_state_percent": {"Sr 4d": 2, "F 2p": 1, "the rest": 97}}, "ground_state": {"method": "r²SCAN", "program": "our DFT code", "energy_above_hull_meV_per_atom": 10, "magnetic_order": "none"}, "notes_on_the_results": {"notes": ["The rest of the states lies in shells that aren't named, such as most elements' outer s, or in no orbital, as between the atoms. At the conduction-band bottom it is so large that the named shells are a poor description. Most metals' empty p shells aren't projected on, so their neighbours' counts and shares take in part of that weight."]}, "run_times": {"this_property": ["Our DFT code, r²SCAN single point with density of states, 2 runs (12 atoms, 5×5×5 k-mesh, 11×11×11 k-mesh for the density of states): 10 to 11 s each on 16 vCPUs (AMD EPYC).", "Of these, the runs added for the analysis of the shells (methods run: r²SCAN) used 2.7 vCPU-minutes.", "Of these, the runs added for the analysis of the band edges (methods run: r²SCAN) used 2.9 vCPU-minutes.", "A calculation may also rest on runs that weren't added for it."]}}